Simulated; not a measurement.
{"formula": "NaCoTiSe3", "space_group": "P2_1/m", "property": "altermagnetism and spin splitting", "method": {"name": "r²SCAN", "program": "dft", "known_error": "Its classing of a given order agreed with a second analysis for all 137 antiferromagnets in our tests, so it is as sure as the calculated order and structure."}, "notes": ["These values belong to the calculated collinear order, which may well not be the real one, and another order would have others.", "In the calculated order, spins are opposed in half of the Co–Co pairs at 2.64 Å and in all at 3.66 Å. The real crystal's pattern can be another.", "The remaining notes are on the crystal's structure and ground state.", "r²SCAN's large moments can open a gap in a chalcogenide or pnictide of Fe, Co or Ni that is really a metal, as FeSe is, though a real gap may also be over twice as wide.", "r²SCAN can choose the wrong magnetic order, or give one to a crystal that really has none.", "r²SCAN puts the magnetic metals Cr, Fe and Co too low in energy beside many of their compounds, so this crystal's energy above the hull may be too high."], "caution": "The crystal's structure or ground state is in some doubt; see the notes after the results.", "values": {"is_altermagnet": false, "largest_spin_moment_within_a_sphere_μB": 1.8}, "structure": {"cell": {"a": 7.774, "b": 3.663, "c": 9.35, "beta": 109.39}, "sites": [["Na", "2e", 0.2439, 0.25, 0.2667], ["Co", "2e", 0.0791, 0.25, 0.6023], ["Ti", "2e", 0.694, 0.25, 0.1716], ["Se", "2e", 0.0882, 0.25, 0.8569], ["Se", "2e", 0.5567, 0.25, 0.8676], ["Se", "2e", 0.7476, 0.25, 0.4535]], "relaxed_in": "r²SCAN", "starting_structure": "a calculated one from the Alexandria database"}, "ground_state": {"method": "r²SCAN", "program": "dft", "energy_above_hull_meV_per_atom": 1, "magnetic_order": "antiferromagnetic"}, "notes_on_the_results": {"notes": ["It isn't an altermagnet, since a translation takes one spin's atoms to the other's, which makes the two spins' bands the same at every k-point. None of the orders that were searched is one.", "The remaining notes are on the crystal's structure and ground state.", "In its magnetic order, a distortion shifts atoms by up to 0.01 Å, which is averaged out in the structure that is given."]}}